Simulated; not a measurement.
{"formula": "ScAsS", "space_group": "Pnma", "property": "surface energy and band edges", "of": {"face": "(1 0 1)", "termination": "Sc, with S at 0.41 Å beneath it as cut"}, "method": {"name": "r²SCAN on a slab, with HSE06 for the band edges that are marked so", "program": "dft", "known_error": "In our tests on ten faces, ionisation energies were on average 0.4 eV off in HSE06 and 0.8 in r²SCAN, and up to 1.1 and 1.7 too low (MgO), and seven faces' affinities 0.3 and 0.4 eV off on average, and up to 0.9 and 1.2; the surface energy is untested."}, "notes": ["The cut breaks 9.4 Sc–S (2.62 Å) and 4.7 Sc–As (2.99 Å) bonds per nm², for the two new faces together.", "The slab is bare and stoichiometric. A learned potential (PET-OMat) chose its cut and starting positions, from which r²SCAN relaxed it, with its middle held. A reconstruction may have been missed."], "caution": "Some of these results are doubtful; see the notes after them.", "values": {"surface_energy_J_per_m2": 0.89, "ionisation_energy_eV": 4.22, "electron_affinity_eV": 4.03, "ionisation_energy_hse06_eV": 4.34, "electron_affinity_hse06_eV": 3.87, "gap_at_face_eV": 0.19, "tensile_surface_stress_averaged_over_directions_N_per_m": 0.5, "outer_atoms_move_out_from_slab_middle_A": {"Sc": -0.48}}, "structure": {"cell": {"a": 6.618, "b": 3.506, "c": 10.214}, "sites": [["Sc", "4c", 0.2409, 0.25, 0.1898], ["As", "4c", 0.38, 0.25, 0.468], ["S", "4c", 0.4657, 0.25, 0.8218]], "relaxed_in": "r²SCAN", "starting_structure": "a calculated one from the Alexandria database", "slab": {"atoms": 36, "thickness_A": 16.7, "surface_cell": {"a": 3.51, "b": 12.17, "gamma": 90.0}}}, "ground_state": {"method": "r²SCAN", "program": "dft", "energy_above_hull_meV_per_atom": 111, "magnetic_order": "none"}, "notes_on_the_results": {"notes": ["The surface stress isn't converged with thickness: a thinner slab gives 0.1 N/m.", "The remaining notes are on the crystal's structure and ground state.", "In r²SCAN, a gap as narrow as this crystal's is often half the real one, or less."]}, "run_times": {"this_property": ["The learned potential PET-OMat, first guess at the structure, which DFT may not use (12 atoms): 9 s on 4 vCPUs (AMD EPYC).", "The learned potential PET-OMat, screening and relaxations of candidate slabs, 3 runs (at most 128 atoms): from 66 s (1 face) to 4.0 min (14 faces) on 16 vCPUs, summing to 7.1 min.", "r²SCAN single point, 14 runs: from 10 s (24 atoms, 24 k-points, cell with vacuum) to 5.0 min (60 atoms, 64 k-points, cell with vacuum) on 16 vCPUs, summing to 19 min.", "r²SCAN single point, 6 runs: from 9 s (12 atoms, 160 k-points) to 69 s (24 atoms, 10 k-points, cell with vacuum) on 4 vCPUs, summing to 4.1 min.", "r²SCAN relaxation in a fixed cell, 7 runs (cell with vacuum): from 13 s (24 atoms, 28 k-points, 5 steps) to 95 s (60 atoms, 33 k-points, 6 steps) on 16 vCPUs, summing to 4.4 min.", "r²SCAN single point with band energies, 2 runs (36 atoms, cell with vacuum): 32 s (24 k-points, bands at 23 k-points) and 50 s (40 k-points, bands at 28 k-points) on 16 vCPUs (AMD EPYC).", "r²SCAN single point with band energies (12 atoms, 72 k-points, bands at 1 k-point): 6 s on 4 vCPUs (AMD EPYC).", "HSE06 single point with band energies, 2 runs (12 atoms, 72 k-points): 29 s (bands at 4 k-points) and 38 s (bands at 1 k-point) on 16 vCPUs.", "HSE06 single point, 3 runs (cell with vacuum): from 29 s (24 atoms, 15 k-points) to 1.9 min (36 atoms, 12 k-points) on 16 vCPUs (AMD EPYC), summing to 3.1 min.", "Together these used 9.9 vCPU-hours.", "These runs were for 6 cuts of its faces together."]}}